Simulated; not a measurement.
{"formula": "Rb3Ag2Br7", "space_group": "I4/mmm", "property": "Bader charges", "method": {"name": "r²SCAN+rVV10, with Bader's analysis of the density", "program": "our DFT code", "known_error": "In our tests on over 100 crystals, our DFT code's and VASP's mean charges of an element differed by 0.01 e in the median, and by about 0.3 e at most, in perchlorates, where our DFT code's match a calculation with all the electrons."}, "notes": ["Sites are numbered by element in the order of the structure's list, and are given only where an element's atoms differ by 0.05 e or more.", "A Bader charge is not an oxidation state: in a salt it's usually smaller, and in an alloy it also counts how the atoms share the space.", "Our own script averages the atoms' charges, and gives any maximum of the density on a bond between two like atoms of a non-metal or metalloid to those atoms.", "Electrons between the atoms, as in an electride, count as an atom's unless the density has a maximum there."], "caution": "The crystal's structure or ground state is in some doubt; see the notes after the results.", "structure": {"cell": {"a": 5.337, "c": 27.148}, "sites": [["Rb", "2a", 0, 0, 0], ["Rb", "4e", 0, 0, 0.1789], ["Ag", "4e", 0, 0, 0.402], ["Br", "2b", 0, 0, 0.5], ["Br", "4e", 0, 0, 0.3035], ["Br", "8g", 0, 0.5, 0.0928]], "relaxed_in": "r²SCAN+rVV10", "starting_structure": "a calculated one from the Alexandria database"}, "values": {"mean_charges_e": {"Rb": 0.87, "Ag": 0.65, "Br": -0.56}, "charges_of_unlike_sites_e": {"Br1": -0.45, "Br2": -0.66, "Br3": -0.53}, "mean_basin_volumes_Å3": {"Rb": 29.3, "Ag": 16.7, "Br": 36.9}}, "ground_state": {"method": "r²SCAN+rVV10", "program": "our DFT code", "energy_above_hull_meV_per_atom": 1, "magnetic_order": "none"}, "notes_on_the_results": {"notes": ["The remaining notes are on the crystal's structure and ground state.", "By the formula's charges, there are holes on its Ag or its anions, which r²SCAN+rVV10 may spread too far. So the real crystal may have moments or a gap, as most other salts with such holes do in our calculations."]}, "run_times": {"this_property": ["Our DFT code, r²SCAN+rVV10 single point with Bader charges (12 atoms, 243 k-points): 13 s on 16 vCPUs (Intel Xeon)."]}}